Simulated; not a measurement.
{"formula": "Be4Si2O7(OH)2", "space_group": "Cmc2_1", "property": "relaxed structure and ground state", "method": {"name": "HSEsol", "program": "dft", "in_general": "The crystal is relaxed with density functional theory in a plane-wave PAW code, using HSEsol, a hybrid of PBEsol with a quarter of exact exchange at short range, with spin. DFT starts from a learned potential's guess (PET-MAD or PET-OMat) where that lies near the starting structure, and from the starting structure too where the guess goes far. A few collinear magnetic orders are tried wherever a moment survives, and the relaxation keeps the starting symmetry unless such an order lowers it. All this is at 0 K, for perfectly ordered crystals, without zero-point energy, spin–orbit coupling, a Hubbard U or long-range dispersion forces. Here r²SCAN relaxes each crystal first and searches its magnetic orders. HSEsol then relaxes it again on a coarser k-mesh, and its energy is corrected to the usual mesh by the change that r²SCAN shows between the two. In HSE06, where we tested it, that leaves an error of about 2 meV per atom in an insulator, and up to 20 in a metal. Where both functionals give a crystal no moments and a gap of over 0.15 eV, and r²SCAN shows that the coarser mesh displaces its structure, that is corrected in the same way.", "caveats": ["HSEsol keeps HSE06's screening length, which HSE06's authors chose partly by its agreement with 13 solids' measured band gaps, and this crystal may have been among them."]}, "structure": {"cell": {"a": 8.661, "b": 15.134, "c": 4.54}, "sites": [["Be", "8b", 0.1719, 0.0531, 0], ["Be", "8b", 0.1736, 0.2796, 0.4947], ["H", "4a", 0, 0.1348, 0.794], ["H", "4a", 0, 0.1991, 0.2805], ["Si", "8b", 0.1752, 0.386, 0.9964], ["O", "4a", 0, 0.09, 0.9456], ["O", "4a", 0, 0.2436, 0.4336], ["O", "4a", 0, 0.4159, 0.9348], ["O", "8b", 0.207, 0.2905, 0.8443], ["O", "8b", 0.2083, 0.0426, 0.3495], ["O", "8b", 0.2101, 0.3756, 0.3453]], "relaxed_in": "HSEsol", "starting_structure": "a measured one from the Crystallography Open Database", "before_relaxation": {"space_group": "Cmc2_1", "cell": {"a": 8.713, "b": 15.268, "c": 4.568}, "sites": [["Be", "8b", 0.1726, 0.0525, 0], ["Be", "8b", 0.1736, 0.2798, 0.4947], ["H", "4a", 0, 0.1325, 0.7968], ["H", "4a", 0, 0.2006, 0.2641], ["Si", "8b", 0.1749, 0.3859, 0.9978], ["O", "4a", 0, 0.0876, 0.9416], ["O", "4a", 0, 0.2447, 0.4315], ["O", "4a", 0, 0.4153, 0.9354], ["O", "8b", 0.2062, 0.2909, 0.845], ["O", "8b", 0.2095, 0.043, 0.3503], ["O", "8b", 0.2101, 0.3757, 0.3438]]}}, "values": {"volume_Å3_per_atom": 8.75, "density_g_per_cm3": 2.66, "formation_energy_eV_per_atom": -2.655, "band_gap_eV": 7.77, "least_direct_gap_eV": 7.94, "magnetic_order": "none"}, "measured": ["Measured at an unlisted temperature: a = 8.713 Å, b = 15.268 Å and c = 4.568 Å (Downs and Ross, American Mineralogist 72, 979, 1987; COD 9001104). The relaxed volume is 2.1% smaller. In the measured cell, the relaxed fractional coordinates put every atom within 0.08 Å of its measured place."], "notes_on_the_results": {"notes": ["Relaxed Be₄Si₂O₇(OH)₂: space group Cmc2_1, 34 atoms in the primitive cell, 8.75 Å³ per atom, 2.66 g/cm³", "Neighbours: Be1 and Be2 have 4 O at 1.61 to 1.64 Å [BeO₄ tetrahedron, angles 106 to 115°]. H1 has 1 O at 0.97 Å, and faces 1 O at 2.32 Å (O–H···O 179°). H2 has 1 O at 0.97 Å, and faces 1 O at 2.24 Å (O–H···O 177°). Si has 4 O (1 at 1.61 and 3 at 1.62 Å) [SiO₄ tetrahedron]. O1 and O2 have 1 H at 0.97 Å and 2 Be at 1.61 to 1.62 Å (Be–O–Be 135 to 136°). O3 has 2 Si at 1.61 Å (141° apart). O4, O5 and O6 have 2 Be at 1.62 to 1.64 Å and 1 Si at 1.62 Å. The shortest Be–Si distance is 2.77 Å, Be–Be 2.78 Å and Si–Si 3.03 Å.", "Formation energy: −2.655 eV per atom, from hcp Be (space group P6_3/mmc), H₂ molecules, Si (space group Fd-3m) and O₂ molecules.", "Magnetism: no moments.", "r²SCAN had relaxed the crystal to 8.89 Å³ per atom.", "Band gap (HSEsol): 7.77 eV, indirect, from a point near k = (0.5, 0.06, 0.39) to Γ. The least direct gap is 7.94 eV, at Γ. On this structure r²SCAN's gap is 6.71 eV, and its least direct gap is 6.88 eV. Here k is in the reciprocal axes of the conventional cell."]}, "run_times": {"this_calculation": ["The learned potential PET-MAD, first guess at the structure, which DFT may not use (34 atoms): 13 s on 4 vCPUs (AMD EPYC).", "r²SCAN single point, 2 runs (34 atoms): 5 s (12 k-points) and 18 s (32 k-points, spin-polarised) on 4 vCPUs (AMD EPYC).", "r²SCAN single point, 2 runs (34 atoms, 120 k-points): 7 to 11 s each on 16 vCPUs (AMD EPYC).", "r²SCAN relaxation (34 atoms, 32 k-points, 4 steps): 10 s on 16 vCPUs (AMD EPYC).", "HSEsol relaxation (34 atoms, 12 k-points, 6 steps): 1.9 min on 16 vCPUs (AMD EPYC).", "r²SCAN single point with band energies, 2 runs (34 atoms, 32 k-points): 10 s (bands at 33 k-points) and 13 s (bands at 65 k-points) on 16 vCPUs (AMD EPYC).", "HSEsol single point with band energies (34 atoms, 32 k-points, bands at 1 k-point): 78 s on 16 vCPUs (Intel Xeon).", "Together these used 67 vCPU-minutes."]}}